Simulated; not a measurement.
{"formula": "Na2Ti3O7", "space_group": "P2_1/m", "property": "the gap in a hybrid whose share of exact exchange follows the crystal's screening", "method": {"name": "a dielectric-dependent hybrid, starting from the crystal as relaxed in r²SCAN", "program": "dft", "run_in": "DD-r²SCANH", "in_general": "DD-r²SCANH is r²SCAN with a share 1/ε∞ of exact exchange at every range. Elements beyond Ni bring spin–orbit coupling, except beside some lanthanides. Zero-point motion, narrowing wide gaps by up to 1 eV, is omitted. Allowing for both, over 39 solids (Riemelmoser et al., 2026, Nat. Commun. 17, 8323) its mean error was 0.1 eV for gaps under 4.5 eV and 0.4 above. HSE06 rivals it only below 2 eV. The DFT code gives the permittivity and the levels, and our own scripts find the band edges among them.", "caveats": ["This hybrid has no fitted number, but its authors chose r²SCAN as its base by agreement with measured band gaps, and this crystal may have been among those compared."]}, "notes": ["The DFT code calculated the crystal as relaxed in r²SCAN, with no atom moved, in the dielectric-dependent hybrid DD-r²SCANH, which here is r²SCAN with 23.9% exact exchange at every range."], "structure": {"cell": {"a": 8.551, "b": 3.784, "c": 9.137, "beta": 101.72}, "sites": [["Na", "2e", -0.0015, 0.25, 0.1585], ["Na", "2e", 0.1811, 0.25, 0.5854], ["Ti", "2e", 0.5313, 0.25, 0.2802], ["Ti", "2e", 0.6473, 0.25, 0.985], ["Ti", "2e", 0.7496, 0.25, 0.6763], ["O", "2e", 0.3034, 0.25, 0.3171], ["O", "2e", 0.415, 0.25, 0.0436], ["O", "2e", 0.5153, 0.25, 0.7535], ["O", "2e", 0.6497, 0.25, 0.4626], ["O", "2e", 0.7189, 0.25, 0.1876], ["O", "2e", 0.8255, 0.25, 0.9087], ["O", "2e", 0.9445, 0.25, 0.6532]], "relaxed_in": "r²SCAN", "starting_structure": "a measured one from the Crystallography Open Database"}, "values": {"band_gap_by_DD-r²SCANH_in_eV": 5.78, "excess_of_the_least_direct_gap_over_the_band_gap_by_DD-r²SCANH_in_eV": 0.03, "electronic_permittivity_by_r²SCAN": 4.18}, "notes_on_the_results": {"notes": ["That share is the inverse of the electronic permittivity, which by perturbation theory in r²SCAN is 4.18, the mean of the principal values 3.52, 4.42 and 4.60.", "Band gap in DD-r²SCANH, without spin–orbit coupling: 5.78 eV, indirect, from a point near k = (0.49, 0.41, −0.51) to the zone-boundary point k = (0, 0, 0.5). The least direct gap is 5.81 eV, at Γ. Here k is in the reciprocal axes of the conventional cell."]}, "run_times": {"this_calculation": ["r²SCAN DFPT permittivity and Born charges with their ground state (24 atoms, 36 k-points, 96-point k-mesh for the field's response in a reduced basis): 1.9 min on 16 vCPUs (AMD EPYC).", "r²SCAN-based global hybrid single point with band energies (24 atoms, 30 k-points, bands at 7 k-points): 2.9 min on 16 vCPUs (Intel Xeon).", "Together these used 76 vCPU-minutes."]}}